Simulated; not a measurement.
{"subject": "Diffusion of Ta along the coincidence interface of Cu(111) with β-Si3N4(0001)", "series": ["Solutes and the host's own atoms diffusing along the coincidence interface of Cu(111) with β-Si3N4(0001), in which the moving element changes", "Diffusion of Ta along interfaces of Cu (fcc), in which the liner or cap changes"], "method": "Plane-wave PAW r²SCAN, at a cutoff of 510 eV, with no spin–orbit coupling, zero-point energy, tunnelling or entropy. The periodic cell has 116 sites and one defect, 7.6 Å from its images. Its size is fixed, as are the atoms at its second interface, 14.0 Å away through the Cu and 11.9 Å on the other side. The perfect crystal's cell has 108 sites, and meshes that are about as dense. A learned potential proposed the defect's forms and the hops between them, some of several atoms at once, from 4.5 Å into the Cu, where heights are negative, to 1.0 Å beyond the interface. The guest wasn't tried on the sites of the Si3N4 or inside that, where it may lie lower. An optimiser of ours then relaxed on r²SCAN's forces the forms that might be lowest, and the forms and saddles of the lowest routes, aiming at 0.03 eV/Å, on 6 k-points and with a Gaussian smearing of 0.25 eV. It passed by those of the host's hops that the potential, corrected by the case's DFT results, put about 0.3 eV or more under their route's top. For some lesser hop it found only a path that stays under the route's top, and no saddle. Hops in which atoms pass from site to site in a ring round the cell were left out. Each relaxed hop was traced from end to end, in steps that move no atom by more than about 1 Å, so a short one may have no points but its ends and its top. No frequencies were calculated. Each energy is a single point on 42 k-points, with a search for lower electronic states, extrapolated from a smearing of 0.15 eV. There the program solves a few k-points and interpolates to the rest, and the search's trials take a coarser mesh. The other methods are such single points on r²SCAN's deciding structures, on 42 k-points, scaled to their own volume of Cu: PBEsol (480 eV, lengths × 0.9964) and RPBE (480 eV, lengths × 1.0269). Lengths, charges and moments are r²SCAN's. A route is a chain of hops that carries Ta on without end, at least partly along the named direction, and its migration barrier is its highest point over that defect's lowest form. A guest and its vacancy or extra atom travel together, within about half the cell's width, so routes on which they part are left out. Each activation energy counts from the lowest state in its own cell, so where the interface binds the mover it can have a higher one than the crystal and still carry more. An activation energy adds the cost of forming that defect from the lowest state of Ta in the same cell, with the host's atoms taken from or given to the perfect crystal.", "known_errors": "In random cases without a gap, a second search, twice as hard and on another potential, changed the easiest direction's value by 0.03 eV on average (2% of the mean value), and by over 0.1 eV in 4 of 32, and the other direction's by 0.02 eV on average (1% of the mean value), and by over 0.1 eV in 3 of 32. In tests, mostly of metals' grain boundaries, a new search in a cell of about twice the area changed the easiest direction's value by 0.15 eV on average (8% of the mean value), and by over 0.1 eV in 7 of 12, and the other direction's by 0.13 eV on average (6% of the mean value), and by over 0.1 eV in 3 of 11. One ordered boundary or interface at 0 K isn't a real one, which is more disordered and has many routes.", "lab_check": "This sort missed its lab check, of activation energies along wires' interfaces. Differences between liners or caps were off by 0.39 eV, or 128% of their measured size. Real liners and caps are often amorphous, and ours are crystals.", "clean_interface": {"method": "r²SCAN", "surface_cells_of_wire_and_partner": [9, 1], "angle_between_their_shortest_lattice_vectors_deg": 0.0, "wire_strain_percent": 0, "partner_principal_strains_percent": [-0.3, -0.3], "wire_thickness_A": 14.0, "partner_thickness_A": 11.8, "wire_atoms_in_a_full_layer": 9, "wire_atoms_added_at_the_interface": -3, "wires_outer_layers": [{"atoms": 6, "spacing_from_the_partners_first_layer_A": 1.36}], "pairs_across_the_interface": {"Cu-N": {"shortest_A": 2.0, "within_2.44_A": {"pairs_per_nm2": 12.0, "mean_A": 2.01}}, "Cu-Si": {"shortest_A": 2.43, "within_2.92_A": {"pairs_per_nm2": 12.0, "mean_A": 2.51}}}, "work_of_parting_one_layer_within_the_wire_J_m2": 2.68, "found_by": "learned potentials' searches over translations and the number of the wire's atoms, with the lowest forms relaxed in r²SCAN. The orientation and termination were chosen, and the interface was kept sharp."}, "doubts": ["Some of these results are doubtful; see the notes after them."], "in_the_perfect_crystal": [{"defect": "Ta on a site", "searched": {"PET-MAD": {"starts": 5, "forms": 1}, "r²SCAN": {"forms": 1}}, "forms": [{"form": "A", "Ta": {"neighbours_A": {"Cu": [2.59, 2.59, 2.59, 2.59, 2.59, 2.59, 2.59, 2.59, 2.59, 2.59, 2.59, 2.59]}, "next_atom_beyond_those_A": 3.57, "Voronoi_volume_A3": 12.3, "from_the_nearest_Cu_site_A": 0.0, "Bader_charge_e": 1.17, "moment_muB": 0.0}, "over_the_lowest_form_eV": {"r²SCAN": 0.0}}], "lowest_form_over_the_lowest_state_of_Ta_here_eV": {"r²SCAN": 0.0, "PBEsol": 0.0, "RPBE": 0.0}}, {"defect": "Ta in place of Cu, with one Cu vacancy", "searched": {"PET-MAD": {"starts": 20, "forms": 6, "paths": 8}, "r²SCAN": {"forms": 6, "paths": 2}}, "forms": [{"form": "A", "Ta": {"neighbours_A": {"Cu": [2.59, 2.59, 2.59, 2.59, 2.59, 2.59, 2.59, 2.59, 2.6, 2.6, 2.6, 2.6]}, "next_atom_beyond_those_A": 3.57, "Voronoi_volume_A3": 12.3, "from_the_nearest_Cu_site_A": 0.01, "Bader_charge_e": 1.17, "moment_muB": 0.0}, "emptiest_Cu_site_before_it_was_emptied": {"neighbours_A": {"Cu": [2.53, 2.53, 2.53, 2.53, 2.53, 2.53, 2.53, 2.53, 2.53, 2.53, 2.53, 2.53]}, "next_atom_beyond_those_A": 3.58, "Voronoi_volume_A3": 11.4}, "nearest_atom_to_that_site_now_A": 2.48, "Ta_to_that_A": 6.68, "over_the_lowest_form_eV": {"r²SCAN": 0.0}}, {"form": "B", "Ta": {"neighbours_A": {"Cu": [2.55, 2.55, 2.55, 2.55, 2.58, 2.58, 2.64, 2.64, 2.64, 2.64, 2.67]}, "next_atom_beyond_those_A": 3.39, "Voronoi_volume_A3": 13.5, "from_the_nearest_Cu_site_A": 0.16, "Bader_charge_e": 1.19, "moment_muB": 0.0}, "emptiest_Cu_site_before_it_was_emptied": {"neighbours_A": {"Cu": [2.53, 2.53, 2.53, 2.53, 2.53, 2.53, 2.53, 2.53, 2.53, 2.53, 2.53, 2.53]}, "next_atom_beyond_those_A": 3.58, "Voronoi_volume_A3": 11.4}, "nearest_atom_to_that_site_now_A": 2.36, "Ta_to_that_A": 2.36, "over_the_lowest_form_eV": {"r²SCAN": 0.01}}, {"form": "C", "Ta": {"neighbours_A": {"Cu": [2.58, 2.58, 2.58, 2.58, 2.59, 2.59, 2.6, 2.6, 2.6, 2.6, 2.61, 2.62]}, "next_atom_beyond_those_A": 3.55, "Voronoi_volume_A3": 12.3, "from_the_nearest_Cu_site_A": 0.03, "Bader_charge_e": 1.18, "moment_muB": 0.0}, "emptiest_Cu_site_before_it_was_emptied": {"neighbours_A": {"Cu": [2.53, 2.53, 2.53, 2.53, 2.53, 2.53, 2.53, 2.53, 2.53, 2.53, 2.53, 2.53]}, "next_atom_beyond_those_A": 3.58, "Voronoi_volume_A3": 11.4}, "nearest_atom_to_that_site_now_A": 2.41, "Ta_to_that_A": 5.03, "over_the_lowest_form_eV": {"r²SCAN": 0.02}}, {"form": "D", "Ta": {"neighbours_A": {"Cu": [2.58, 2.58, 2.58, 2.59, 2.59, 2.59, 2.59, 2.59, 2.59, 2.59, 2.59, 2.59]}, "next_atom_beyond_those_A": 3.57, "Voronoi_volume_A3": 12.2, "from_the_nearest_Cu_site_A": 0.0, "Bader_charge_e": 1.17, "moment_muB": 0.0}, "emptiest_Cu_site_before_it_was_emptied": {"neighbours_A": {"Cu": [2.53, 2.53, 2.53, 2.53, 2.53, 2.53, 2.53, 2.53, 2.53, 2.53, 2.53, 2.53]}, "next_atom_beyond_those_A": 3.58, "Voronoi_volume_A3": 11.4}, "nearest_atom_to_that_site_now_A": 2.48, "Ta_to_that_A": 3.58, "over_the_lowest_form_eV": {"r²SCAN": 0.06}}], "lowest_form_over_the_lowest_state_of_Ta_here_eV": {"r²SCAN": 1.12, "PBEsol": 1.22, "RPBE": 0.97}, "main_hops": [{"hop": 1, "between_forms": ["B", "B"], "atoms_that_move_A": [["Ta", 2.2]], "Ta_at_the_top": {"neighbours_A": {"Cu": [2.45, 2.45, 2.45, 2.45, 2.75, 2.75, 2.75, 2.75]}, "next_atom_beyond_those_A": 3.27, "Voronoi_volume_A3": 15.1, "Bader_charge_e": 1.21, "moment_muB": 0.0}, "top_over_its_two_ends_eV": {"r²SCAN": [0.76, 0.76]}, "top_over_the_lowest_form_eV": {"r²SCAN": 0.77}}], "lowest_route_in_any_direction": {"hops_in_a_repeat": 5, "repeat_A": 2.53, "highest_hop": 1, "migration_barrier_eV": {"r²SCAN": 0.77, "PBEsol": 0.75, "RPBE": 0.79}}}, {"defect": "Ta as an interstitial, or on a site beside an interstitial Cu atom", "not_calculated": "The learned potential put this defect's forms, and any routes that it found, over 1 eV above another's."}], "at_the_interface": [{"defect": "Ta on a site", "searched": {"PET-MAD": {"starts": 21, "forms": 5}, "r²SCAN": {"forms": 2}}, "forms": [{"form": "A", "Ta": {"height_A": -0.76, "neighbours_A": {"N": [1.99]}, "next_atom_beyond_those_A": 2.51, "Voronoi_volume_A3": 13.0, "from_the_nearest_Cu_site_A": 0.17, "Bader_charge_e": 1.39, "moment_muB": 0.0}, "over_the_lowest_form_eV": {"r²SCAN": 0.0}}], "lowest_form_over_the_lowest_state_of_Ta_here_eV": {"r²SCAN": 0.0, "PBEsol": 0.07, "RPBE": 0.0}}, {"defect": "Ta in place of Cu, with one Cu vacancy", "searched": {"PET-MAD": {"starts": 102, "forms": 69, "paths": 152}, "r²SCAN": {"forms": 13, "paths": 14, "further_tops_looked_at": 3}}, "forms": [{"form": "A", "Ta": {"height_A": -0.22, "neighbours_A": {"N": [2.1, 2.14]}, "next_atom_beyond_those_A": 2.4, "Voronoi_volume_A3": 13.4, "from_the_nearest_Cu_site_A": 0.87, "Bader_charge_e": 1.7, "moment_muB": 0.0}, "emptiest_Cu_site_before_it_was_emptied": {"height_A": -0.68, "neighbours_A": {"N": [2.01]}, "next_atom_beyond_those_A": 2.46, "Voronoi_volume_A3": 12.8}, "nearest_atom_to_that_site_now_A": 1.89, "Ta_to_that_A": 2.0, "over_the_lowest_form_eV": {"r²SCAN": 0.0}}, {"form": "B", "Ta": {"height_A": -0.74, "neighbours_A": {"N": [1.92]}, "next_atom_beyond_those_A": 2.5, "Voronoi_volume_A3": 13.7, "from_the_nearest_Cu_site_A": 0.28, "Bader_charge_e": 1.45, "moment_muB": 0.0}, "emptiest_Cu_site_before_it_was_emptied": {"height_A": -0.68, "neighbours_A": {"N": [2.01]}, "next_atom_beyond_those_A": 2.46, "Voronoi_volume_A3": 12.8}, "nearest_atom_to_that_site_now_A": 2.08, "Ta_to_that_A": 2.36, "over_the_lowest_form_eV": {"r²SCAN": 0.38}}, {"form": "C", "Ta": {"height_A": -0.16, "neighbours_A": {"N": [1.99, 2.06]}, "next_atom_beyond_those_A": 2.44, "Voronoi_volume_A3": 14.0, "from_the_nearest_Cu_site_A": 0.83, "Bader_charge_e": 1.65, "moment_muB": -0.0}, "emptiest_Cu_site_before_it_was_emptied": {"height_A": -0.68, "neighbours_A": {"N": [2.01]}, "next_atom_beyond_those_A": 2.46, "Voronoi_volume_A3": 12.8}, "nearest_atom_to_that_site_now_A": 1.97, "Ta_to_that_A": 2.77, "host_atoms_well_off_their_sites": 1, "over_the_lowest_form_eV": {"r²SCAN": 0.66}}], "lowest_form_over_the_lowest_state_of_Ta_here_eV": {"PBEsol": 0.0}, "main_hops": [{"hop": 1, "between_forms": ["one that isn't listed", "one that isn't listed"], "atoms_that_move_A": [["Cu", 2.42]], "Cu_at_the_top": {"height_A": -2.71, "neighbours_A": {"Cu": [2.31, 2.37, 2.41, 2.53, 2.71, 2.71], "Ta": [2.64]}, "next_atom_beyond_those_A": 3.21, "Voronoi_volume_A3": 15.5, "Bader_charge_e": -0.03, "moment_muB": 0.0}, "top_over_the_lowest_form_eV": {"r²SCAN": 1.27}}, {"hop": 2, "between_forms": ["one that isn't listed", "B"], "atoms_that_move_A": [["Ta", 1.95]], "Ta_at_the_top": {"height_A": -0.85, "neighbours_A": {"N": [1.9]}, "next_atom_beyond_those_A": 2.46, "Voronoi_volume_A3": 14.6, "Bader_charge_e": 1.5, "moment_muB": 0.0}, "top_over_the_lowest_form_eV": {"r²SCAN": 1.28}}, {"hop": 3, "between_forms": ["one that isn't listed", "one that isn't listed"], "atoms_that_move_A": [["Cu", 2.14], ["Ta", 1.02]], "Ta_at_the_top": {"height_A": -0.25, "neighbours_A": {"N": [2.06, 2.2]}, "next_atom_beyond_those_A": 2.48, "Voronoi_volume_A3": 13.3, "Bader_charge_e": 1.63, "moment_muB": 0.0}, "top_over_the_lowest_form_eV": {"r²SCAN": 1.28}}, {"hop": 4, "between_forms": ["B", "C"], "atoms_that_move_A": [["Cu", 2.47], ["Ta", 1.08], ["Si", 0.97]], "Ta_at_the_top": {"height_A": -0.33, "neighbours_A": {"N": [2.03, 2.05]}, "next_atom_beyond_those_A": 2.53, "Voronoi_volume_A3": 14.3, "Bader_charge_e": 1.69, "moment_muB": 0.0}, "top_over_its_two_ends_eV": {"r²SCAN": [0.93, 0.65]}, "top_over_the_lowest_form_eV": {"r²SCAN": 1.3}}], "lowest_route_along_[-101]": {"hops_in_a_repeat": 18, "repeat_A": {"[-101]": 3.79, "[1-21]": 6.57}, "highest_hop": 4, "migration_barrier_eV": {"r²SCAN": 1.3, "PBEsol": 1.38, "RPBE": 1.09}}, "lowest_route_along_[1-21]": {"hops_in_a_repeat": 18, "repeat_A": {"[-101]": 3.79, "[1-21]": 6.57}, "highest_hop": 4, "migration_barrier_eV": {"r²SCAN": 1.3, "PBEsol": 1.38, "RPBE": 1.09}}}, {"defect": "Ta as an interstitial, or on a site beside an interstitial Cu atom", "searched": {"PET-MAD": {"starts": 177, "forms": 42, "paths": 807}, "r²SCAN": {"forms": 13, "paths": 12, "further_tops_looked_at": 16}}, "forms": [{"form": "A", "Ta": {"height_A": -0.77, "neighbours_A": {"N": [2.0]}, "next_atom_beyond_those_A": 2.51, "Voronoi_volume_A3": 12.9, "from_the_nearest_Cu_site_A": 0.25, "Bader_charge_e": 1.4, "moment_muB": 0.0}, "Cu_atom_farthest_off_a_site": {"height_A": -1.23, "neighbours_A": {"N": [2.07], "Si": [2.25], "Cu": [2.27, 2.31, 2.5, 2.52, 2.59]}, "next_atom_beyond_those_A": 2.75, "Voronoi_volume_A3": 12.1, "from_the_nearest_Cu_site_A": 1.86}, "Ta_to_that_A": 3.09, "host_atoms_well_off_their_sites": 1, "over_the_lowest_form_eV": {"r²SCAN": 0.0}}, {"form": "B", "Ta": {"height_A": -0.75, "neighbours_A": {"N": [2.0]}, "next_atom_beyond_those_A": 2.54, "Voronoi_volume_A3": 12.9, "from_the_nearest_Cu_site_A": 0.14, "Bader_charge_e": 1.36, "moment_muB": 0.0}, "Cu_atom_farthest_off_a_site": {"height_A": -1.23, "neighbours_A": {"N": [2.03], "Cu": [2.25, 2.3], "Si": [2.3]}, "next_atom_beyond_those_A": 2.55, "Voronoi_volume_A3": 12.5, "from_the_nearest_Cu_site_A": 1.86}, "Ta_to_that_A": 3.09, "host_atoms_well_off_their_sites": 1, "over_the_lowest_form_eV": {"r²SCAN": 0.03}}, {"form": "C", "Ta": {"height_A": -0.76, "neighbours_A": {"N": [1.99]}, "next_atom_beyond_those_A": 2.52, "Voronoi_volume_A3": 13.1, "from_the_nearest_Cu_site_A": 0.18, "Bader_charge_e": 1.37, "moment_muB": 0.0}, "Cu_atom_farthest_off_a_site": {"height_A": -1.19, "neighbours_A": {"N": [1.95], "Cu": [2.32, 2.33, 2.34]}, "next_atom_beyond_those_A": 2.6, "Voronoi_volume_A3": 12.9, "from_the_nearest_Cu_site_A": 2.08}, "Ta_to_that_A": 3.82, "host_atoms_well_off_their_sites": 1, "over_the_lowest_form_eV": {"r²SCAN": 0.04}}, {"form": "D", "Ta": {"height_A": -0.78, "neighbours_A": {"N": [2.04]}, "next_atom_beyond_those_A": 2.56, "Voronoi_volume_A3": 13.4, "from_the_nearest_Cu_site_A": 0.12, "Bader_charge_e": 1.42, "moment_muB": 0.0}, "Cu_atom_farthest_off_a_site": {"height_A": -1.17, "neighbours_A": {"N": [1.96], "Cu": [2.32, 2.34, 2.35], "Si": [2.57, 2.61]}, "next_atom_beyond_those_A": 2.72, "Voronoi_volume_A3": 13.0, "from_the_nearest_Cu_site_A": 2.05}, "Ta_to_that_A": 2.75, "host_atoms_well_off_their_sites": 1, "over_the_lowest_form_eV": {"r²SCAN": 0.25}}, {"form": "E", "Ta": {"height_A": -1.06, "neighbours_A": {"N": [2.27, 2.28], "Cu": [2.36, 2.56, 2.66, 2.67, 2.74], "Si": [2.42, 2.68]}, "next_atom_beyond_those_A": 2.87, "Voronoi_volume_A3": 13.3, "from_the_nearest_Cu_site_A": 1.73, "Bader_charge_e": 1.4, "moment_muB": 0.0}, "host_atoms_well_off_their_sites": 1, "over_the_lowest_form_eV": {"r²SCAN": 1.11}}], "main_hops": [{"hop": 1, "between_forms": ["E", "D"], "atoms_that_move_A": [["Cu", 2.44], ["Cu", 2.05], ["Ta", 1.71]], "Ta_at_the_top": {"height_A": -0.93, "neighbours_A": {"N": [2.11, 2.4], "Cu": [2.4, 2.59, 2.71, 2.71, 2.79, 2.8], "Si": [2.55, 2.6]}, "next_atom_beyond_those_A": 2.84, "Voronoi_volume_A3": 13.1, "Bader_charge_e": 1.46, "moment_muB": 0.0}, "top_over_its_two_ends_eV": {"r²SCAN": [0.42, 1.28]}, "top_over_the_lowest_form_eV": {"r²SCAN": 1.53}}], "lowest_route_along_[-101]": {"hops_in_a_repeat": 12, "repeat_A": {"[-101]": 7.59, "[1-21]": 0.0}, "highest_hop": 1, "migration_barrier_eV": {"r²SCAN": 1.53, "PBEsol": 1.51, "RPBE": 1.33}}, "lowest_route_along_[1-21]": {"hops_in_a_repeat": 12, "repeat_A": {"[-101]": 3.8, "[1-21]": 6.57}, "highest_hop": 1, "migration_barrier_eV": {"r²SCAN": 1.53, "PBEsol": 1.51, "RPBE": 1.33}}}], "result": {"in the perfect crystal": {"carried_in_r²SCAN_by": "Ta in place of Cu, with one Cu vacancy", "activation_energy_eV": {"r²SCAN": 1.89, "PBEsol": 1.97, "RPBE": 1.76}}, "along [-101]": {"carried_in_r²SCAN_by": "Ta in place of Cu, with one Cu vacancy", "activation_energy_eV": {"r²SCAN": 1.36, "PBEsol": 1.38, "RPBE": 1.38}}, "along [1-21]": {"carried_in_r²SCAN_by": "Ta in place of Cu, with one Cu vacancy", "activation_energy_eV": {"r²SCAN": 1.36, "PBEsol": 1.38, "RPBE": 1.38}}, "segregation_energy_eV_negative_if_bound": {"r²SCAN": -0.67, "PBEsol": -0.56, "RPBE": -0.77}, "easiest_top_over_the_lowest_state_in_the_perfect_crystal_eV": {"r²SCAN": 0.69, "PBEsol": 0.81, "RPBE": 0.61}, "easiest_direction_less_the_perfect_crystal_eV": {"r²SCAN": -0.52, "PBEsol": -0.59, "RPBE": -0.38}, "agreement": "The methods agree on the sign. In r²SCAN, PBEsol and RPBE the activation energy is lower along the interface. They span 0.21 eV, or 36% of the largest.", "with_the_segregation_energy_counted": {"about": "That difference plus the segregation energy is the change in the activation energy of the flux of Ta, while it's dilute and in equilibrium with the perfect crystal. A strongly bound one soon fills its sites, and then gains less.", "easiest_direction_less_the_perfect_crystal_eV": {"r²SCAN": -1.2, "PBEsol": -1.16, "RPBE": -1.15}, "agreement": "The methods agree on the sign. In r²SCAN, PBEsol and RPBE that flux has a lower activation energy along the interface. They span 0.05 eV, or 4% of the largest."}, "log10_rates": {"about": "The common logarithm of (kT/h) exp(−E/kT), per second, with that activation energy as E. The prefactor is assumed, and entropies and correlation are left out, so it may be off by a few powers of ten.", "at_100_C": {"easiest direction": {"r²SCAN": -5.5, "PBEsol": -5.7, "RPBE": -5.7, "spread": 0.2}, "perfect crystal": {"r²SCAN": -12.6, "PBEsol": -13.7, "RPBE": -10.9, "spread": 2.8}}, "at_400_C": {"easiest direction": {"r²SCAN": 3.0, "PBEsol": 2.8, "RPBE": 2.8, "spread": 0.2}, "perfect crystal": {"r²SCAN": -1.0, "PBEsol": -1.6, "RPBE": -0.0, "spread": 1.6}}}}, "structures": {"of": "Ta in place of Cu, with one Cu vacancy, at the interface, relaxed in r²SCAN", "cell_A": [[7.5849, 0.0, 0.0], [-3.7924, 6.5687, 0.0], [0.0, 0.0, 25.8632]], "interface_at_z_A": 12.93, "symbols": "Si Si Si N N N N Si Si Si N N N N Cu Cu Cu Cu Cu Cu Cu Cu Cu Si Si Si N N N N Si Si Si N N N N Si Si Si N N N N Si Si Si N N N N Si Si Si N N N N Si Si Si N N N N Cu Cu Cu Cu Cu Cu Cu Cu Cu Cu Cu Cu Cu Cu Cu Cu Cu Cu Cu Cu Cu Cu Cu Cu Cu Cu Cu Cu Cu Cu Cu Cu Cu Cu Cu Cu Cu Cu Cu Cu Cu Cu Cu Cu Cu Cu Cu Cu Cu Ta", "lowest_form_A": [[0.22, 2.67, 22.4], [1.38, 5.42, 22.4], [-1.58, 5.06, 22.4], [0.01, 4.39, 22.44], [6.22, 1.98, 22.35], [2.78, 4.4, 22.35], [2.4, 0.21, 22.35], [3.6, 3.95, 23.8], [2.38, 1.15, 23.8], [5.42, 1.49, 23.8], [3.8, 2.2, 23.8], [-2.41, 4.61, 23.84], [1.02, 2.18, 23.84], [1.41, 6.37, 23.84], [2.53, 3.04, 25.83], [1.3, 5.21, 25.47], [3.7, 0.68, 25.83], [5.16, 2.87, 25.83], [3.75, 5.14, 25.85], [6.37, 0.77, 25.85], [0.07, 2.86, 25.47], [-1.35, 5.09, 25.47], [1.28, 0.68, 25.85], [0.33, 2.77, 13.59], [1.45, 5.48, 13.52], [-1.63, 5.21, 13.52], [-0.01, 4.51, 13.46], [6.35, 2.04, 13.61], [2.68, 4.21, 13.67], [2.49, 0.42, 13.6], [3.64, 3.98, 15.09], [2.42, 1.2, 15.16], [5.49, 1.52, 15.01], [3.85, 2.24, 14.88], [-2.4, 4.75, 15.07], [1.05, 2.22, 15.15], [1.48, 6.38, 15.07], [0.21, 2.71, 16.57], [1.42, 5.44, 16.52], [-1.55, 5.11, 16.54], [0.02, 4.42, 16.51], [6.2, 2.01, 16.52], [2.82, 4.41, 16.54], [2.45, 0.26, 16.58], [3.62, 3.94, 18.0], [2.42, 1.2, 18.03], [5.39, 1.53, 17.99], [3.81, 2.22, 17.96], [-2.39, 4.65, 17.99], [1.01, 2.2, 18.02], [1.44, 6.37, 17.99], [0.21, 2.69, 19.48], [1.4, 5.43, 19.46], [-1.57, 5.09, 19.47], [0.02, 4.4, 19.46], [6.21, 1.98, 19.45], [2.81, 4.42, 19.45], [2.4, 0.24, 19.46], [3.61, 3.92, 20.91], [2.41, 1.18, 20.92], [5.38, 1.51, 20.91], [3.8, 2.2, 20.92], [-2.4, 4.62, 20.91], [1.01, 2.19, 20.92], [1.42, 6.36, 20.92], [3.78, 2.17, 1.98], [2.48, 4.39, 1.97], [1.25, 6.54, 1.95], [-1.23, 2.19, 1.98], [-2.52, 4.36, 1.96], [-0.0, -0.02, 2.01], [1.26, 2.19, 1.95], [-0.0, 4.36, 1.67], [-1.27, 6.5, 1.97], [5.04, 1.42, 4.02], [3.77, 3.62, 4.02], [2.5, 5.8, 4.03], [-0.01, 1.43, 4.04], [-1.27, 3.62, 3.99], [-2.54, 5.79, 4.04], [2.51, 1.41, 4.03], [1.23, 3.62, 3.99], [-0.01, 5.77, 3.98], [-0.03, 2.87, 6.08], [-1.29, 5.04, 6.08], [1.23, 0.67, 6.1], [2.49, 2.86, 6.08], [1.24, 5.04, 6.1], [3.76, 0.65, 6.07], [5.02, 2.86, 6.06], [3.75, 5.05, 6.08], [6.29, 0.66, 6.08], [1.22, 2.11, 8.15], [-0.01, 4.3, 8.15], [2.48, -0.09, 8.15], [3.73, 2.09, 8.12], [2.5, 4.28, 8.2], [5.02, -0.08, 8.16], [6.26, 2.09, 8.12], [-2.6, 4.29, 8.12], [-0.05, -0.09, 8.15], [2.44, 1.33, 10.23], [1.23, 3.51, 10.31], [4.95, 1.36, 10.22], [3.72, 3.46, 10.29], [2.46, 5.7, 10.27], [-0.1, 1.38, 10.2], [-1.28, 3.58, 10.07], [-2.58, 5.7, 10.18], [6.15, 0.53, 12.2], [5.35, 2.92, 12.14], [3.95, 4.93, 12.23], [1.06, 0.57, 12.15], [3.75, -0.83, 10.21], [2.83, 2.34, 12.71]], "top_of_the_easiest_route_A": [[0.22, 2.67, 22.4], [1.38, 5.42, 22.4], [-1.58, 5.06, 22.4], [0.01, 4.39, 22.44], [6.22, 1.98, 22.35], [2.78, 4.4, 22.35], [2.4, 0.21, 22.35], [3.6, 3.95, 23.8], [2.38, 1.15, 23.8], [5.42, 1.49, 23.8], [3.8, 2.2, 23.8], [-2.41, 4.61, 23.84], [1.02, 2.18, 23.84], [1.41, 6.37, 23.84], [2.53, 3.04, 25.83], [1.3, 5.21, 25.47], [3.7, 0.68, 25.83], [5.16, 2.87, 25.83], [3.75, 5.14, 25.85], [6.37, 0.77, 25.85], [0.07, 2.86, 25.47], [-1.35, 5.09, 25.47], [1.28, 0.68, 25.85], [0.29, 2.65, 13.59], [0.79, 5.79, 13.72], [-1.73, 5.1, 13.58], [-0.14, 4.34, 13.52], [6.38, 1.71, 13.69], [2.63, 4.88, 13.7], [2.71, 0.17, 13.69], [3.5, 4.11, 15.03], [2.48, 1.23, 15.07], [5.37, 1.61, 15.11], [3.8, 2.38, 14.87], [-2.48, 4.75, 15.11], [1.07, 2.25, 15.12], [1.17, 6.52, 15.26], [0.21, 2.73, 16.55], [1.33, 5.49, 16.6], [-1.61, 5.15, 16.55], [-0.04, 4.44, 16.53], [6.2, 2.04, 16.56], [2.74, 4.49, 16.55], [2.39, 0.31, 16.55], [3.58, 3.98, 17.98], [2.4, 1.22, 18.01], [5.37, 1.57, 18.01], [3.79, 2.26, 17.95], [-2.43, 4.69, 18.0], [1.0, 2.24, 18.02], [1.39, 6.42, 18.06], [0.2, 2.71, 19.48], [1.38, 5.45, 19.49], [-1.59, 5.11, 19.46], [-0.01, 4.42, 19.47], [6.2, 2.0, 19.46], [2.78, 4.43, 19.46], [2.38, 0.26, 19.45], [3.6, 3.93, 20.9], [2.4, 1.18, 20.92], [5.38, 1.52, 20.92], [3.79, 2.21, 20.92], [-2.41, 4.64, 20.92], [1.0, 2.2, 20.92], [1.41, 6.38, 20.94], [3.82, 2.13, 1.98], [2.53, 4.35, 1.98], [1.28, 6.49, 1.94], [-1.19, 2.15, 1.96], [-2.49, 4.32, 1.95], [0.02, -0.05, 2.01], [1.29, 2.14, 1.95], [0.03, 4.32, 1.67], [-1.24, 6.45, 1.94], [5.11, 1.34, 4.0], [3.83, 3.54, 4.01], [2.56, 5.72, 4.04], [0.04, 1.35, 4.04], [-1.2, 3.54, 3.98], [-2.48, 5.71, 4.02], [2.57, 1.32, 3.99], [1.29, 3.54, 3.99], [0.04, 5.69, 3.95], [0.05, 2.75, 6.09], [-1.21, 4.92, 6.07], [1.32, 0.54, 6.07], [2.58, 2.73, 6.03], [1.31, 4.93, 6.07], [3.86, 0.53, 6.02], [5.13, 2.75, 6.05], [3.85, 4.93, 6.08], [6.38, 0.56, 6.1], [1.34, 1.94, 8.09], [0.04, 4.15, 8.16], [2.62, -0.24, 8.11], [3.89, 1.94, 8.05], [2.59, 4.13, 8.09], [5.13, -0.24, 8.14], [6.4, 1.97, 8.18], [-2.48, 4.16, 8.15], [0.06, -0.23, 8.14], [2.72, 1.16, 10.12], [1.26, 3.3, 10.1], [0.13, 5.54, 10.24], [5.23, 1.1, 10.27], [3.82, 3.25, 10.11], [2.63, 5.46, 10.22], [0.08, 1.17, 10.24], [-1.27, 3.4, 10.25], [-2.39, 5.68, 10.18], [2.26, 3.63, 12.18], [4.53, 4.38, 11.99], [1.57, 1.22, 12.21], [4.07, 1.72, 12.29], [6.71, 0.02, 12.6]]}, "notes_on_the_results": {"doubts": ["For Ta in place of Cu, with one Cu vacancy, at the interface: at its highest point in either direction the two sides have sheared by 0.4 Å, which one defect couldn't do to a wide interface, so that barrier may depend on the cell's width.", "For Ta as an interstitial, or on a site beside an interstitial Cu atom, at the interface: in this narrow cell it can travel through its periodic image, by a closed row of displaced atoms or by leaving a part of itself behind, which is no lone defect's route. Such forms, and the hops whose proposed paths do so, were set aside. ", "For Ta as an interstitial, or on a site beside an interstitial Cu atom, at the interface: its highest hop along [-101] moves 3 atoms at once, by 6.2 Å in all, in a cell only 7.6 Å wide, so its barrier may depend on that width.", "For Ta as an interstitial, or on a site beside an interstitial Cu atom, at the interface: its highest hop along [1-21] moves 3 atoms at once, by 6.2 Å in all, in a cell only 7.6 Å wide, so its barrier may depend on that width."]}, "run_times": ["search for forms and paths on the learned potential PET-MAD, 33 runs (107 to 117 atoms): 2 to 4,444 s each on 8 vCPUs (AMD EPYC, Intel Xeon).", "search for forms and paths on the learned potential PET-MAD, 3 runs (115 to 117 atoms): 973 to 3,221 s each on 16 vCPUs (AMD EPYC, Intel Xeon).", "force constants on the learned potential PET-MAD, from which DFT's optimiser starts, 51 runs (115 to 117 atoms): 29 to 87 s each on 8 vCPUs (AMD EPYC, Intel Xeon).", "r²SCAN relaxations of forms, paths and saddles in the DFT code, 10 runs (115 to 117 atoms): 226 to 1,919 s each on 8 vCPUs (AMD EPYC 9755).", "r²SCAN single point, with a search for lower electronic states, in the DFT code, 6 runs (107 to 116 atoms): 434 to 707 s each on 16 vCPUs (AMD EPYC, AMD EPYC 9755, Intel Xeon, Intel Xeon 6975P-C).", "PBEsol stresses of the perfect crystal, for its lattice, in the DFT code (1 atoms): 4 s on 16 vCPUs (AMD EPYC).", "PBEsol single point, with a search for lower electronic states, in the DFT code, 4 runs (107 to 116 atoms): 370 to 711 s each on 16 vCPUs (AMD EPYC 9755, Intel Xeon 6975P-C, Intel Xeon Platinum 8488C).", "RPBE stresses of the perfect crystal, for its lattice, in the DFT code (1 atoms): 5 s on 16 vCPUs (AMD EPYC).", "RPBE single point, with a search for lower electronic states, in the DFT code, 4 runs (107 to 116 atoms): 491 to 637 s each on 16 vCPUs (AMD EPYC 9755, Intel Xeon 6975P-C).", "r²SCAN relaxations of forms, paths and saddles in the DFT code, 58 runs (115 to 117 atoms): 13 to 182 s each on one H100.", "r²SCAN single point, with a search for lower electronic states, in the DFT code, 15 runs (108 to 117 atoms): 24 to 42 s each on one H100.", "PBEsol single point, with a search for lower electronic states, in the DFT code, 8 runs (108 to 117 atoms): 20 to 27 s each on one H100.", "RPBE single point, with a search for lower electronic states, in the DFT code, 8 runs (108 to 117 atoms): 20 to 33 s each on one H100.", "r²SCAN relaxations of forms, paths and saddles in the DFT code, in which at least one calculation stopped for want of memory: 3,717 s on 8 vCPUs (AMD EPYC 9755).", "r²SCAN relaxations of forms, paths and saddles in the DFT code, 9 runs (107 to 117 atoms): 246 to 1,898 s each on 16 vCPUs (AMD EPYC, AMD EPYC 9755, Intel Xeon 6975P-C, Intel Xeon Platinum 8488C).", "r²SCAN single point, with a search for lower electronic states, in the DFT code (116 atoms): 39 s on one H200.", "PBEsol single point, with a search for lower electronic states, in the DFT code (116 atoms): 24 s on one H200.", "RPBE single point, with a search for lower electronic states, in the DFT code (116 atoms): 19 s on one H200."]}